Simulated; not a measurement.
{"title": "Next cycle's ligand exchange, on α-cristobalite SiO₂(101) with 4.9 single silanols per nm²: first ZnMe₂ binds at O–H and loses Me as CH₄; then H₂O replaces the grafted group's Me with OH, releasing CH₄; and in this step AlMe₃ monomer binds at the grafted group's O–H and loses Me as CH₄", "sort": "next cycle's ligand exchange", "process": "Steps of this sort occur in a precursor's half-cycle of atomic layer deposition. These molecules and this surface are one of many combinations that were calculated for comparison, and need not be a working process.", "equation": "Zn–O–H* + AlMe₃ → Zn–O–AlMe₂* + CH₄", "notation": "A star marks what is bound to the surface. The atoms before a grafted atom count the surface's hydrogens that its ligands have taken, and it may be bonded to more. Me is methyl. AlMe₃ arrives as a monomer. Such compounds can form dimers or chains, and the energies leave out what it takes to part those.", "surface": "α-cristobalite SiO₂(101) with 4.9 single silanols per nm², carrying the product of O–H* + ZnMe₂ → O–ZnMe* + CH₄, and then of O–ZnMe* + H₂O → O–Zn(OH)* + CH₄. Its Zn atom is bonded to one O and one OH of the face's own", "molecules": ["ZnMe₂, dimethylzinc", "H₂O, water", "AlMe₃, trimethylaluminium (TMA)", "CH₄, methane"], "series": [{"series": "on α-cristobalite SiO₂(101) with 4.9 single silanols per nm²: first ZnMe₂ binds at O–H and loses Me as CH₄; then H₂O replaces the grafted group's Me with OH, releasing CH₄; and in this step MMe₃ binds at the grafted group's O–H and loses Me as CH₄", "what_changes": "the central atom M", "here": "Al (monomer)"}, {"series": "on α-cristobalite SiO₂(101) with 4.9 single silanols per nm², at a grafted M–OH: AlMe₃ monomer binds at O–H and loses Me as CH₄", "what_changes": "the hydroxide or amide that is grafted beneath", "here": "Zn(OH)"}], "method": {"slab": "The slab was cut from the bulk crystal, with two sheets of tetrahedra. Its lowest layers are held at the bulk's places, and their cut bonds are capped with H. Its top was annealed with the learned potential PET-MAD-S 1.6, and r²SCAN+rVV10 then chose among several forms. The cell has r²SCAN+rVV10's own lattice constants. For this record DFT relaxed all but the 40 held atoms of the slab's 114 (ZnSi₃₂H₁₆O₆₅), in a periodic cell of 12.86 by 12.86 Å at 99° (1.63 nm²) that is 27.5 Å high. Any DFT that went into making the slab beforehand, as for its lattice constants, was done in our DFT code, another plane-wave PAW code.", "dft": "Plane-wave PAW DFT in VASP 6.6.1, with a cutoff of 500 eV, the Γ point alone, Gaussian smearing of 0.01 eV and a dipole correction. Each gas is one molecule in a box, at the same cutoff. The PAW datasets are VASP's Al, C_GW_new, H_GW, O_GW_new, Si and Zn_GW, whose projectors are applied in real space on slabs. Structures were converged on r²SCAN+rVV10's own forces, to 0.03 eV/Å unless a doubt says otherwise, by our optimiser, in which a learned potential only chooses the next point. Each energy is then a single point from a fresh start, with its total moment held at a whole number. Where a closed shell on a slab had orbitals that polarise easily, or a narrow gap, a start with opposed moments was tried too, and a triplet if that won, if the gap was narrow or, in r²SCAN+rVV10, if one atom had filled and empty levels close together. A molecule with a small gap was tried at other total moments. Other methods began from r²SCAN+rVV10's moments, and on a slab kept an open shell's total. The lowest state is given, and that search can miss a lower one. The values in HSE06-D3(BJ), rev-vdW-DF2 and RPBE are such single points on r²SCAN+rVV10's structures, and not those methods' own minima or saddles. RPBE has no dispersion term, so can put a state that dispersion binds, as it does a large adsorbed molecule, far too high. Short launches in RPBE start each run, seed its spins, and print the charges of r²SCAN+rVV10's orbitals, which they then hold still. Their energies and forces, of which VASP can warn, aren't used.", "search": "Paths were searched with the potential PET-MAD (PET-MAD-S 1.6, learned from r²SCAN without spin), with D3(BJ) added. From 2 choices of reacting atoms it relaxed 224 poses with the bonds half made, tried to climb from 32 of them to saddles, and drove the bonds from 20 other starts, and found 52 paths, repeats included. A second learned potential made 157 further searches for saddles and relaxed 200 poses of the adsorbed gas. The path that is given began as the second potential's proposal. 6 of the lowest paths were then tried in DFT. The record gives one that runs downhill from the gas if there is one, and otherwise the lowest, preferring those without side reactions. Each saddle has a negative curvature in DFT, and was followed down on both sides. A lower path, or another reaction altogether, may exist. Any barrier between the gas and the path's start wasn't searched for in DFT.", "clusters": "A value “on a cluster” is the slab's in HSE06-D3(BJ), plus the named method's less HSE06-D3(BJ)'s on C3H15AlO3SiZn, which is cut from each structure around the reacting atoms, with H on its 4 cut bonds. A gas is its own cluster. Those runs are PySCF's, all-electron and scalar-relativistic (X2C), with density fitting and no counterpoise correction. The functionals are in x2c-TZVPPall with added diffuse functions, and the VV10 and rVV10 terms are evaluated on densities that were converged without them. CCSD(T) is on restricted Hartree–Fock orbitals in x2c-TZVPPall, with a frozen core, and without the empty natural orbitals that MP2 and HSE06 hardly fill. MP2 adds those orbitals and the step to x2c-QZVPPall with diffuse functions, without extrapolating. Whatever the cluster leaves out, such as most of a molecule's binding by dispersion, stays the hybrid's. As a test of the cut, the change from r²SCAN+rVV10 to HSE06-D3(BJ) in the barrier differs by 0.01 eV between cluster and slab, or 1% of that value. In six other cases, ωB97M-V's values on a cluster lay a mean 0.07 eV (6%) from its values on the whole slab in our DFT code, mostly binding more, and 0.19 eV (25%) for one adsorption.", "zero_point_terms": "They are harmonic, from the vibrations of 16 atoms at and around the reacting bonds, with all the others held. Each is for r²SCAN+rVV10's own states, and needn't suit a method whose value is between others. DFT's are from central differences of 0.03 Å, which soften the turning of an X–H, so that a free H₂'s or HF's reads up to about 200i cm⁻¹. "}, "known_errors": ["This sort of step missed our check against measurements. Against 4 measured apparent activation energies, of silanes with silica's OH and of water with Al–CH₃, with zero-point terms added, r²SCAN+rVV10 was off by 0.27 eV on average (31% of their mean size), and too low in 2. On the same structures the error was 0.26 eV (30%) in HSE06-D3(BJ), 0.28 eV (33%) in rev-vdW-DF2, 0.48 eV (56%) in RPBE. Of 5 differences over 0.3 eV between those cases, r²SCAN+rVV10 had the right sign in 3, and was off by 0.45 eV (55%) on average. One reference was measured in supercritical CO₂, and one is our slope through two measured rates. No barrier of a metal precursor, or on a nitride, was checked. As a rough test of energies, one molecule's ligand exchanges in r²SCAN+rVV10 released this share of a whole cycle's measured heat, which includes the film's condensation: 72% for Al₂O₃. These checks, and any counts of repeated searches, are from calculations in our DFT code, another code. On our DFT code's structures for 81 cases, VASP's barriers and energies differed from that code's by a mean 0.016 eV in r²SCAN+rVV10 (1.4% of their mean size), by 0.009 eV or less in HSE06-D3(BJ) and RPBE (under 1%), and by 0.031 eV in rev-vdW-DF2 (3%). In the 38 quickest of 64 cases that were repeated whole, r²SCAN+rVV10's values differed by a median 0.013 eV (1%). But three of those searches ended with another path or site, and had values up to fourfold, or 1.5 eV, apart.", "In 97 random steps of this kind, searched with one potential, a second search with twice the tries found a path more than 0.1 eV lower, or one with no barrier, in 16, where barriers averaged 0.9 eV. Three slower ones hadn't ended, and neither search can find a mechanism that wasn't among its routes.", "In our DFT code, a finer k-mesh moved barriers and reaction energies by under 0.01 eV on average (under 1%), and by 0.17 eV at most.", "Energies are electronic ones, extrapolated to no smearing, with no zero-point, thermal or entropy terms and no spin–orbit coupling. They hold for this slab and coverage, and the slab's size wasn't varied for this case."], "doubts": ["Some of these results are doubtful; see the notes after them."], "reacting_bonds": {"site_and_mechanism": "at an OH bonded to one Zn, with that group's own hydrogen", "bonds_to_form": ["H114–C116", "Al115–O113"], "bonds_to_break": ["O113–H114", "Al115–C116"]}, "outcome": "One saddle was found on the path.", "values": [{"quantity": "barrier", "definition": "The energy of the saddle less that of the adsorbed complex. The path itself starts 0.36 eV above the latter, and no barrier between those two was calculated.", "eV": {"r²SCAN+rVV10": 1.15, "CCSD(T) on a cluster": 1.35, "HSE06-D3(BJ)": 1.15, "rev-vdW-DF2": 1.09, "RPBE": 1.15, "ωB97M-V on a cluster": 1.3}, "agreement": "The slab's 3 methods with dispersion span 0.06 eV, or 5% of r²SCAN+rVV10's value.", "zero_point_term_to_add_eV": {"r²SCAN+rVV10": -0.12}}, {"quantity": "saddle's energy from the gas", "definition": "The energy of the saddle less that of the reactants apart. It's negative where the saddle lies below the gas's level.", "eV": {"r²SCAN+rVV10": -0.75, "CCSD(T) on a cluster": -0.61, "HSE06-D3(BJ)": -0.66, "rev-vdW-DF2": -0.56, "RPBE": 0.07, "ωB97M-V on a cluster": -0.55}, "agreement": "The slab's 3 methods with dispersion agree on the sign, and span 0.19 eV, or 25% of r²SCAN+rVV10's value. RPBE, without dispersion, has the opposite sign to r²SCAN+rVV10.", "zero_point_term_to_add_eV": {"r²SCAN+rVV10": -0.04}}, {"quantity": "reverse barrier", "definition": "The energy of the saddle less that of the path's end.", "eV": {"r²SCAN+rVV10": 1.32, "CCSD(T) on a cluster": 1.49, "HSE06-D3(BJ)": 1.33, "rev-vdW-DF2": 1.34, "RPBE": 1.43, "ωB97M-V on a cluster": 1.49}, "agreement": "The slab's 3 methods with dispersion span 0.02 eV, or 2% of r²SCAN+rVV10's value.", "zero_point_term_to_add_eV": {"r²SCAN+rVV10": -0.1}}, {"quantity": "adsorption energy", "definition": "The energy of the adsorbed complex less that of the reactants apart. It's negative where the gas binds, before it reacts. Only places near the reacting sites were searched.", "eV": {"r²SCAN+rVV10": -1.89, "CCSD(T) on a cluster": -1.96, "HSE06-D3(BJ)": -1.81, "rev-vdW-DF2": -1.65, "RPBE": -1.08, "ωB97M-V on a cluster": -1.85}, "agreement": "The slab's 3 methods with dispersion agree on the sign, and span 0.24 eV, or 13% of r²SCAN+rVV10's value. RPBE, without dispersion, has the same sign as r²SCAN+rVV10.", "zero_point_term_to_add_eV": {"r²SCAN+rVV10": 0.09}}, {"quantity": "reaction energy", "definition": "The energy of the products apart less that of the reactants apart. It's negative where the step releases energy. The surface after was relaxed from this path's end, and may not be in its lowest form.", "eV": {"r²SCAN+rVV10": -2.16, "CCSD(T) on a cluster": -2.2, "HSE06-D3(BJ)": -2.08, "rev-vdW-DF2": -2.01, "RPBE": -1.55, "ωB97M-V on a cluster": -2.13}, "agreement": "The slab's 3 methods with dispersion agree on the sign, and span 0.15 eV, or 7% of r²SCAN+rVV10's value. RPBE, without dispersion, has the same sign as r²SCAN+rVV10.", "zero_point_term_to_add_eV": {"r²SCAN+rVV10": 0.07}}, {"quantity": "reaction energy to the lowest product found", "definition": "The same equation's energy, to the lowest product of a separate search over sites and conformers, which a learned potential proposed and DFT relaxed. No path to that product was calculated. This case's series take this value. Its route or site, before it relaxed: at an OH on Zn, relaxed from the form that InMe₃'s search found, with the protons on and beside the graft free to move. In it O104 is bonded to H108 and Si81; O105 is bonded to Si82, Al115 and Zn112; H108 is bonded to O104; O113 is bonded to H114, Al115 and Zn112; H114 is bonded to O113; Al115 is bonded to O105, O113, C116 and C124.", "eV": {"r²SCAN+rVV10": -3.27, "HSE06-D3(BJ)": -3.19, "rev-vdW-DF2": -2.98, "RPBE": -2.55}, "agreement": "The slab's 3 methods with dispersion agree on the sign, and span 0.29 eV, or 9% of r²SCAN+rVV10's value. RPBE, without dispersion, has the same sign as r²SCAN+rVV10."}, {"quantity": "reaction energy before anything leaves", "definition": "The energy of the path's end less that of the reactants apart.", "eV": {"r²SCAN+rVV10": -2.07, "CCSD(T) on a cluster": -2.1, "HSE06-D3(BJ)": -1.99, "rev-vdW-DF2": -1.9, "RPBE": -1.36, "ωB97M-V on a cluster": -2.04}, "agreement": "The slab's 3 methods with dispersion agree on the sign, and span 0.17 eV, or 8% of r²SCAN+rVV10's value. RPBE, without dispersion, has the same sign as r²SCAN+rVV10.", "zero_point_term_to_add_eV": {"r²SCAN+rVV10": 0.07}}, {"quantity": "desorption energy of what leaves", "definition": "The energy of the products apart less that of the path's end. It includes the surface's relaxation afterwards, and no barrier to it was searched for.", "eV": {"r²SCAN+rVV10": -0.1, "CCSD(T) on a cluster": -0.09, "HSE06-D3(BJ)": -0.09, "rev-vdW-DF2": -0.1, "RPBE": -0.19, "ωB97M-V on a cluster": -0.09}, "agreement": "The slab's 3 methods with dispersion agree on the sign, and span 0.01 eV. RPBE, without dispersion, has the same sign as r²SCAN+rVV10.", "zero_point_term_to_add_eV": {"r²SCAN+rVV10": 0.0}}], "rate_constants": {"about": "log₁₀ of rates in s⁻¹ over one saddle at one site, by harmonic transition-state theory. Each takes its method's energies, and r²SCAN+rVV10's quantum vibrations of the atoms that the zero-point terms cover, with those under 50 cm⁻¹ raised to that. The spread is that of the methods with dispersion. It isn't the whole error, since tunnelling, other paths, anharmonic motion and the other atoms' entropy are left out. None is given where a barrier is too low for the theory, or from a molecule that the method binds by under 3kT. They haven't been checked against measurements, and aren't rates of growth or etching.", "tables": [{"of": "From the adsorbed complex over the saddle. The molecule can desorb instead, so this doesn't rank gases by how readily they react.", "rates": [{"celsius": 100, "log10_per_second": {"r²SCAN+rVV10": -0.4, "CCSD(T) on a cluster": -3.1, "HSE06-D3(BJ)": -0.4, "rev-vdW-DF2": 0.5, "RPBE": -0.4, "ωB97M-V on a cluster": -2.4}, "spread_in_decades": 3.6}, {"celsius": 200, "log10_per_second": {"r²SCAN+rVV10": 2.6, "CCSD(T) on a cluster": 0.5, "HSE06-D3(BJ)": 2.6, "rev-vdW-DF2": 3.3, "RPBE": 2.6, "ωB97M-V on a cluster": 1.0}, "spread_in_decades": 2.8}, {"celsius": 300, "log10_per_second": {"r²SCAN+rVV10": 4.6, "CCSD(T) on a cluster": 2.8, "HSE06-D3(BJ)": 4.5, "rev-vdW-DF2": 5.1, "RPBE": 4.6, "ωB97M-V on a cluster": 3.3}, "spread_in_decades": 2.3}, {"celsius": 400, "log10_per_second": {"r²SCAN+rVV10": 6.0, "CCSD(T) on a cluster": 4.5, "HSE06-D3(BJ)": 5.9, "rev-vdW-DF2": 6.4, "RPBE": 5.9, "ωB97M-V on a cluster": 4.8}, "spread_in_decades": 1.9}]}]}, "notes": ["In the search for the lowest product the protons around the graft could move. So its bridging O usually keeps an H, with a neighbouring group having lost one instead, and the graft can gain a further bond to the surface. The equation shows neither.", "HSE06-D3(BJ)'s exact exchange is on VASP's coarser grid (PRECFOCK = Fast). "], "states": {"about": "All of these are r²SCAN+rVV10's, unless a key names another method. An atom's number is its place in the cell, and a bonded neighbour is any atom within about 1.3 times the sum of the covalent radii, which at a saddle can be a mere contact. Energies count from the surface before the step, with any arriving gas far away. An imaginary wavenumber is from DFT's curvature along a direction that the optimiser's model gave, so its size is roughly a lower limit. Stiff vibrations are the harmonic ones above 1300 cm⁻¹, of the atoms around the reacting bonds alone. A slab's gap and edges are those of the whole thin slab at its k-points, surface states and underside included, so they aren't the material's own. Where a molecule has no bound empty level, its LUMO is a state of its box. The dipole is the whole cell's, and is positive where its positive end is on top. Bader's charges are from VASP's smooth valence density, in basins that critic2 found, and in tests lay up to 0.23 e from those of our DFT code (about 6% of Si's, and 10% of H's). ", "in_order": [{"state": "the surface before the step", "is": "a minimum", "lengths_Å": {"O113–H114": 0.96}, "stiff_vibrations_per_cm": [3832], "bonded_neighbours_Å": {"O113": "H114 0.96, Zn112 1.81", "H114": "O113 0.96"}, "bader_charges_e": {"O113": -1.28, "H114": 0.66}, "gap_eV": {"r²SCAN+rVV10": 5.6, "HSE06-D3(BJ)": 6.74}, "band_edges_from_the_vacuum_eV": {"r²SCAN+rVV10": {"highest_filled": -7.45, "lowest_empty": -1.85}, "HSE06-D3(BJ)": {"highest_filled": -8.38, "lowest_empty": -1.64}}, "dipole_e_Å": -0.08}, {"state": "the arriving gas", "is": "a molecule of AlC₃H₉", "lengths_Å": {"Al115–C116": 1.95}, "bonded_neighbours_Å": {"Al115": "C120 1.95, C116 1.95, C124 1.95", "C116": "H119 1.09, H118 1.10, H117 1.10, Al115 1.95"}, "bader_charges_e": {"Al115": 2.25, "C116": -0.64}, "homo_lumo_gap_eV": {"r²SCAN+rVV10": 5.73, "HSE06-D3(BJ)": 6.39}}, {"state": "the adsorbed complex", "is": "a minimum off the path, the lowest that was found with the gas whole, which may lie at another site", "energy_eV": -1.89, "lengths_Å": {"Al115–C116": 1.95, "Al115–O113": 1.83, "C124–Zn112": 2.03}, "bonded_neighbours_Å": {"Zn112": "O98 1.83, O113 2.08, O104 2.17, C124 2.03", "O113": "H114 0.96, Al115 1.83, Zn112 2.08", "Al115": "O113 1.83, C116 1.95, C120 1.95, C124 2.25", "C116": "H117 1.10, H118 1.10, H119 1.10, Al115 1.95", "C124": "H126 1.09, H127 1.10, H125 1.10, Zn112 2.03, Al115 2.25"}, "bader_charges_e": {"Zn112": 1.2, "O113": -1.44, "Al115": 2.32, "C116": -0.71, "C124": -0.58, "sum over the atoms from the gas": 0.29}, "gap_eV": {"r²SCAN+rVV10": 4.92, "HSE06-D3(BJ)": 5.76}, "dipole_e_Å": 0.04, "other_bonds_since_the_reactants": "Zn112–C124 formed"}, {"state": "the path's start", "is": "a minimum", "energy_eV": -1.54, "lengths_Å": {"H114–C116": 2.8, "Al115–O113": 1.89, "O113–H114": 0.96, "Al115–C116": 1.97}}, {"state": "the saddle", "is": "a saddle", "energy_eV": -0.75, "lengths_Å": {"H114–C116": 1.5, "Al115–O113": 1.84, "O113–H114": 1.18, "Al115–C116": 2.12}, "angles_deg": {"O113–H114–C116": 153, "Al115–C116–H114": 56, "H114–O113–Al115": 69, "C116–Al115–O113": 82}, "imaginary_wavenumber_per_cm": 1111, "bonded_neighbours_Å": {"O113": "H114 1.18, Zn112 1.82, Al115 1.84", "H114": "O113 1.18, Al115 1.79", "Al115": "H114 1.79, O113 1.84, C124 1.95, C120 1.97, C116 2.12", "C116": "H118 1.09, H119 1.09, H117 1.10, Al115 2.12"}, "bader_charges_e": {"O113": -1.37, "H114": 0.48, "Al115": 2.33, "C116": -0.54}, "gap_eV": {"r²SCAN+rVV10": 4.71, "HSE06-D3(BJ)": 5.56}, "dipole_e_Å": 0.07}, {"state": "the path's end", "is": "a minimum", "energy_eV": -2.07, "lengths_Å": {"H114–C116": 1.09, "Al115–O113": 1.71, "O113–H114": 2.55, "Al115–C116": 2.98}, "bonded_neighbours_Å": {"O113": "Al115 1.71, Zn112 1.78", "H114": "C116 1.09", "Al115": "O113 1.71, C124 1.94, C120 1.96", "C116": "H118 1.09, H119 1.09, H117 1.09, H114 1.09"}, "bader_charges_e": {"O113": -1.43, "H114": -0.03, "Al115": 2.31, "C116": 0.01}, "gap_eV": {"r²SCAN+rVV10": 5.04, "HSE06-D3(BJ)": 5.87}, "dipole_e_Å": 0.31}, {"state": "the surface after the step", "is": "a minimum", "lengths_Å": {"Al115–O113": 1.74}, "bonded_neighbours_Å": {"O113": "Al115 1.74, Zn112 1.75", "Al115": "O113 1.74, O104 2.06, C124 1.95, C120 1.97"}, "bader_charges_e": {"O113": -1.38, "Al115": 2.35}, "gap_eV": {"r²SCAN+rVV10": 4.56, "HSE06-D3(BJ)": 5.42}, "band_edges_from_the_vacuum_eV": {"r²SCAN+rVV10": {"highest_filled": -6.46, "lowest_empty": -1.9}, "HSE06-D3(BJ)": {"highest_filled": -7.08, "lowest_empty": -1.66}}, "dipole_e_Å": -0.1, "other_bonds_since_the_reactants": "O104–Al115 formed, and O104–Zn112 parted"}, {"state": "the leaving gas", "is": "a molecule of CH₄", "lengths_Å": {"H114–C116": 1.09}, "bonded_neighbours_Å": {"H114": "C116 1.09", "C116": "H118 1.09, H114 1.09, H117 1.09, H119 1.09"}, "bader_charges_e": {"H114": -0.01, "C116": 0.06}, "homo_lumo_gap_eV": {"r²SCAN+rVV10": 9.67, "HSE06-D3(BJ)": 10.15}}]}, "structures": {"about": "Positions in Å of the reacting groups and the atoms that hold them, with the vacuum along +z. The slab is periodic in its plane, so two bonded atoms may be printed a cell apart. The minima and saddles are r²SCAN+rVV10's.", "the path's start": "Zn112 2.58 12.46 14.55; O113 3.01 13.37 16.15; H114 2.39 13.21 16.87; Al115 4.64 14.03 16.83; C116 4.09 14.57 18.64; H117 4.91 15.04 19.20; H118 3.75 13.73 19.25; H119 3.27 15.31 18.64; C120 5.16 15.50 15.58; H121 4.52 16.39 15.64; H122 5.20 15.18 14.53; H123 6.18 15.79 15.88; C124 5.99 12.56 16.78; H125 6.66 12.73 17.63; H126 5.61 11.54 16.94; H127 6.68 12.53 15.92", "the saddle": "Zn112 2.61 12.24 14.63; O113 3.09 13.65 15.67; H114 2.83 14.00 16.76; Al115 4.61 14.12 16.61; C116 3.16 14.65 18.07; H117 4.02 15.08 18.62; H118 2.74 13.91 18.75; H119 2.46 15.48 17.97; C120 5.46 15.67 15.77; H121 4.71 16.37 15.37; H122 6.06 15.28 14.94; H123 6.13 16.22 16.45; C124 5.70 12.63 17.24; H125 6.31 12.90 18.11; H126 5.10 11.76 17.54; H127 6.40 12.29 16.47", "the path's end": "Zn112 2.51 12.30 14.64; O113 3.00 13.72 15.61; H114 2.52 15.12 17.68; Al115 4.45 14.06 16.43; C116 3.02 15.70 18.46; H117 4.05 15.95 18.19; H118 3.03 15.12 19.39; H119 2.48 16.63 18.60; C120 5.47 15.56 15.70; H121 4.77 16.28 15.25; H122 6.12 15.16 14.90; H123 6.10 16.07 16.43; C124 5.11 12.88 17.82; H125 5.68 13.41 18.59; H126 4.31 12.33 18.32; H127 5.80 12.13 17.40"}, "notes_on_the_results": {"doubts": ["The products apart lie below the path's end, so the surface or the molecule has rearranged, and the desorption energy is no plain binding energy.", "The prepared hydroxide is metastable. "]}, "run_times": ["search for the lowest product with the learned potential PET-MAD and D3(BJ), 3 runs (119 to 127 atoms): 494 to 933 s each on 16 vCPUs (AMD EPYC).", "first guesses at the step's saddles with the learned potential PET-MAD and D3(BJ), 3 runs (119 to 127 atoms): 306 to 495 s each on 16 vCPUs (AMD EPYC, Intel Xeon).", "relaxations with a learned potential, and not DFT, 4 runs (114 to 127 atoms): 44 to 55 s each on one shared H100.", "checks of the proposed structures with the learned potential PET-MAD and D3(BJ), 4 runs (119 to 127 atoms): 37 to 326 s each on 8 vCPUs (AMD EPYC, Intel Xeon).", "search for the step's paths with the learned potential PET-MAD and D3(BJ) (127 atoms): 2,916 s on 16 vCPUs (Intel Xeon).", "searches for saddles and their ends with a learned potential, and not DFT, 3 runs (127 atoms): 16 to 130 s each on one shared H100.", "relaxations with the learned potential PET-MAD and D3(BJ), 2 runs (122 atoms): 75 to 132 s each on 16 vCPUs (AMD EPYC, Intel Xeon).", "single points of a molecule or a capped cluster in HSE06-D3(BJ), ωB97M-V, r²SCAN+rVV10, in a triple-zeta basis, in PySCF, 7 runs (5 to 24 atoms): 13 to 278 s each on 8 vCPUs (AMD EPYC, Intel Xeon).", "CCSD(T) of a molecule or a capped cluster in a triple-zeta basis, with MP2 in a quadruple-zeta one, in PySCF, 3 runs (5 to 13 atoms): 9 to 227 s each on 8 vCPUs (AMD EPYC, Intel Xeon).", "CCSD(T) of a molecule or a capped cluster in a triple-zeta basis, with MP2 in a quadruple-zeta one, in PySCF, 4 runs (19 to 24 atoms): 1,235 to 2,469 s each on 16 vCPUs (AMD EPYC, Intel Xeon)."]}